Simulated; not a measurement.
{"formula": "MnSbSe2Cl", "space_group": "C2/m", "property": "relaxed structure and formation energy", "method": {"name": "r²SCAN+rVV10", "program": "dft"}, "notes": ["A learned potential took the relaxation's first steps, and DFT finished it. No distortion of lower symmetry was looked for, except any that an order of spins or orbitals brings, so the crystal may be unstable against one.", "The values with spin–orbit coupling rest on a further run, with no atom moved and the spins started along c. All the others leave it out.", "The hull is built from a list of measured and predicted phases of these elements, in the same method. Most of those were relaxed by a learned potential and then loosely by DFT, which in a few left the potential's cell as it was.", "In our tests the cohesive energies of 22 transition metals missed by 0.4 eV per atom on average, and a compound carries its elements' errors in proportion.", "A label such as Mn1 counts that element's sites, in the structure's order.", "Our list of phases has no other structure of this formula, so none was compared.", "Its gap is called direct or indirect in the zone of the magnetic cell, which is twice as large as the crystal's primitive cell and folds its bands.", "Without a U, the gap in r²SCAN+rVV10 of a compound with moments on an open d shell can be several times too narrow.", "r²SCAN+rVV10 can choose the wrong magnetic order, or give one to a crystal that really has none."], "structure": {"cell": {"a": 12.938, "b": 3.887, "c": 9.795, "beta": 92.41}, "sites": [["Mn", "2a", 0, 0, 0], ["Mn", "2c", 0, 0, 0.5], ["Sb", "4i", 0.2819, 0, 0.3032], ["Se", "4i", 0.0787, 0, 0.7501], ["Se", "4i", 0.3632, 0, 0.5533], ["Cl", "4i", 0.3807, 0, 0.9278]], "relaxed_in": "r²SCAN+rVV10", "before_relaxation": {"source": "a calculated one, made by putting other elements into a structure from the Materials Project or the Crystallography Open Database and relaxing it with the learned potential PET-OMat", "space_group": "C2/m", "cell": {"a": 13.3, "b": 3.903, "c": 10.037, "beta": 91.37}, "sites": [["Mn", "2a", 0, 0, 0], ["Mn", "2c", 0, 0, 0.5], ["Sb", "4i", 0.2873, 0, 0.309], ["Se", "4i", 0.0754, 0, 0.7463], ["Se", "4i", 0.3642, 0, 0.554], ["Cl", "4i", 0.3853, 0, 0.9306]]}}, "values": {"formation_energy_eV_per_atom": -0.822, "energy_above_hull_meV_per_atom": 10, "cohesive_energy_eV_per_atom": 3.42, "band_gap_eV": 1.48, "gap_is_direct": false, "least_direct_gap_eV": 1.6, "density_g_per_cm3": 4.99, "volume_Å3_per_atom": 24.61, "magnetic_order": "antiferromagnetic", "kind_of_order_is_decided_in_this_method": true, "net_moment_μB_per_formula_unit": 0.0, "formation_energy_with_spin_orbit_eV_per_atom": -0.817, "band_gap_with_spin_orbit_eV": 1.4, "dimensions_of_bonding": 3, "is_polar": false, "nearest_neighbours_Å": {"Mn–Cl": 2.56, "Mn–Se": 2.61, "Sb–Se": 2.62}, "neighbours": {"Mn1": "4 Cl at 2.56 Å and 2 Se at 2.69 Å [MnCl₄Se₂ octahedron, angles 81 to 99°]", "Mn2": "6 Se (2 at 2.61 and 4 at 2.69 Å) [MnSe₆ octahedron]", "Sb": "5 Se (1 at 2.62, 2 at 2.72 and 2 at 3.08 Å)", "Se1": "2 Mn at 2.61 and 2.69 Å and 2 Sb at 2.72 Å", "Se2": "3 Sb (1 at 2.62 and 2 at 3.08 Å) and 2 Mn at 2.69 Å", "Cl": "2 Mn at 2.56 Å (99° apart)"}, "shortest_distances_of_other_pairs_Å": {"Mn–Sb": 3.87, "Mn–Mn": 3.89, "Sb–Sb": 3.89}, "lowest_mixture_of_other_formulas": [{"formula": "MnSb2Se4", "space_group": "C2/m", "share_of_atoms": 0.7, "formation_energy_eV_per_atom": -0.474, "structure_is_from": "the Materials Project"}, {"formula": "MnCl2", "space_group": "R-3m", "share_of_atoms": 0.3, "formation_energy_eV_per_atom": -1.669, "structure_is_from": "the Materials Project"}], "energy_above_that_mixture_meV_per_atom": 10}, "notes_on_the_results": {"notes": ["Through its 2 Se and 4 Cl, Mn1 shares edges with 2 Mn, and corners with 2 Mn (Mn–Se–Mn 135°) and 4 Sb. Through its 6 Se, Mn2 shares edges with 2 Mn and 6 Sb, and corners with 2 Mn (Mn–Se–Mn 135°) and 4 Sb. Through its 5 Se, Sb shares edges with 3 Mn and 4 Sb, and corners with 4 Mn.", "The strongest bonds, judged by their lengths, form a three-dimensional network, which would be layers without the Sb–Se bonds of 3.08 Å or more.", "The formation energy is relative to antiferromagnetic δ-Mn (lower in r²SCAN+rVV10 than its usual form), rhombohedral Sb, trigonal Se and Cl₂ molecules."], "on_the_method": {"known_error": "On compounds with a large volume per atom in our tests, it missed measured formation enthalpies by 0.06 eV per atom and volumes by 1.7% on average. Its competing phases and elements may have used any of our builds. Put on one zero, their energies agreed within 0.13 meV per atom in nine of ten, but about one magnetic run in fifty ended in another state."}}, "run_times": {"relaxation_and_ground_state": ["r²SCAN+rVV10 single point, 4 runs (10 atoms, spin-polarised): from 14 s (40 k-points, light settings) to 17 s (48 k-points, light settings) on 4 vCPUs, summing to 64 s.", "r²SCAN+rVV10 single point, 10 runs (spin-polarised, light settings): from 6 s (20 atoms, 20 k-points) to 22 s (40 atoms, 12 k-points) on 16 vCPUs, summing to 1.9 min.", "r²SCAN+rVV10 relaxation, 4 runs (spin-polarised): from 15 s (20 atoms, 20 k-points, 7 steps) to 24 s (10 atoms, 40 k-points, 9 steps) on 16 vCPUs (AMD EPYC), summing to 75 s.", "r²SCAN+rVV10 single point with band energies, 3 runs (20 atoms, spin-polarised): from 11 s (12 k-points, bands at 13 k-points) to 30 s (80 k-points, bands at 53 k-points) on 16 vCPUs (AMD EPYC), summing to 65 s.", "r²SCAN+rVV10+SOC single point with band energies (20 atoms, 12 k-points, bands at 13 k-points): 39 s on 16 vCPUs (AMD EPYC).", "Together these used 82 vCPU-minutes."]}}